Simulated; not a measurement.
{"formula": "Tl4AtBr3", "space_group": "Cmmm", "property": "band gap", "method": {"name": "HSE06, without phonons or spin–orbit coupling, but for the values that name the coupling", "program": "dft", "known_error": "In our tests on ten halides of Tl or Pb, HSE06 without spin–orbit coupling missed the measured gap by 0.3 eV on average, either way."}, "notes": ["The change that spin–orbit coupling makes to the gap is from HSE06 made self-consistent with it.", "In our tests on five halides of Tl or Pb, HSE06's gap with the coupling was 0.4 to 1.0 eV narrower than the measured one.", "The remaining notes are on the crystal's structure and ground state.", "Nearly all the compounds of At from which the hull is built are copies of like elements' compounds, so a missing competing phase is likelier than usual.", "Spin–orbit coupling, left out unless a result names it, is strong in At. In our r²SCAN tests it raised four astatides' formation energies by 0.2 eV per At atom, lowered KAtF₄'s by as much, and narrowed the astatides' gaps by up to 0.9 eV."], "values": {"band_gap_eV": 2.35, "gap_type": "direct", "valence_top_at": "Γ", "conduction_bottom_at": "Γ", "least_direct_gap_eV": 2.35, "band_gap_with_spin_orbit_eV": 1.79, "least_direct_gap_with_spin_orbit_eV": 1.79}, "structure": {"cell": {"a": 9.446, "b": 13.449, "c": 4.782}, "sites": [["Tl", "4g", 0.234, 0, 0], ["Tl", "4j", 0, 0.2424, 0.5], ["At", "2c", 0.5, 0, 0.5], ["Br", "2d", 0, 0, 0.5], ["Br", "4e", 0.25, 0.25, 0]], "relaxed_in": "r²SCAN+rVV10", "starting_structure": "a guess, made by putting other elements into another crystal's structure, with its cell estimated from like compounds, by learned potentials and a fit to DFT's volumes"}, "ground_state": {"method": "r²SCAN+rVV10", "program": "dft", "energy_above_hull_meV_per_atom": 39, "band_gap_eV": 1.97, "band_gap_with_spin_orbit_eV": 1.46, "magnetic_order": "none"}, "run_times": {"this_property": ["HSE06 single point with band energies (8 atoms, 45 k-points, bands at 5 k-points): 34 s on 16 vCPUs (Intel Xeon).", "HSE06 single point (8 atoms, 12 k-points): 5 s on 16 vCPUs (AMD EPYC).", "HSE06+SOC single point (8 atoms, 12 k-points): 62 s on 16 vCPUs (AMD EPYC).", "Together these used 27 vCPU-minutes."]}}